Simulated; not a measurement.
{"formula": "TaCrP", "space_group": "Pnma", "property": "surface energy and work function", "of": {"face": "(0 0 1)", "termination": "Cr, with P at 0.51 Å beneath it as cut"}, "method": {"name": "r²SCAN on a slab", "program": "dft", "known_error": "In our r²SCAN tests on four faces of Fe and Ni, work functions were 0.25 to 1.0 eV too low, and Fe's mean surface energy matched measurement; other magnets' are untested."}, "notes": ["Those differ slightly, which adds to the error of any difference between the runs, and can by itself fail a check.", "The slab was started in the crystal's magnetic order, and no other was tried at the face.", "The surface stress is rough: in our test on one face of a metal, it went from 0.8 to 1.9 N/m with the mesh and the thickness.", "The moments are sizes, for each element's outermost atoms, however deep those lie. Each is within a sphere whose radius is about 0.4 of its atom's shortest bond, so a change in that bond at the face changes the value by that alone.", "The slab is bare and stoichiometric. A learned potential (PET-OMat) chose its cut and starting positions, from which r²SCAN relaxed it. A reconstruction may have been missed, and no other thickness was tried.", "The values leave out spin–orbit coupling.", "The remaining notes are on the crystal's structure and ground state.", "r²SCAN can give a metal moments that are too large, or that the real one lacks, and can choose the wrong order."], "structure": {"cell": {"a": 6.244, "b": 3.512, "c": 7.36}, "sites": [["Ta", "4c", 0.03, 0.25, 0.1719], ["Cr", "4c", 0.1435, 0.25, 0.5614], ["P", "4c", 0.2695, 0.25, 0.8688]], "relaxed_in": "r²SCAN", "starting_structure": "a calculated one from the Materials Project", "slab": {"atoms": 24, "thickness_A": 14.7, "surface_cell": {"a": 3.51, "b": 6.24, "gamma": 90.0}}}, "values": {"surface_energy_J_per_m2": 2.13, "work_function_eV": 4.19, "tensile_surface_stress_averaged_over_directions_N_per_m": 2.4, "outer_atoms_move_out_from_slab_middle_A": {"Cr": 0.11}, "moment_within_spheres_of_topmost_atoms_μB": {"Cr": 3.41}, "their_moment_within_spheres_in_the_crystal_μB": {"Cr": 1.69}}, "ground_state": {"method": "r²SCAN", "program": "dft", "energy_above_hull_meV_per_atom": 0, "magnetic_order": "ferromagnetic"}, "notes_on_the_results": {"notes": ["The cut breaks 18.2 Cr–P (2.32 Å), 18.2 Ta–Cr (2.95 to 2.96 Å), 9.1 Cr–Cr (2.67 Å), 9.1 Ta–P (2.69 Å) and 9.1 Ta–Ta (3.10 Å) bonds per nm², for the two new faces together.", "Another cut of this face gives 2.69 J/m²."]}, "run_times": {"this_property": ["The learned potential PET-OMat, first guess at the structure, which DFT may not use (12 atoms): 10 s on 4 vCPUs (AMD EPYC).", "The learned potential PET-OMat, screening and relaxations of candidate slabs, 3 runs (at most 96 atoms): from 43 s (1 face) to 2.8 min (13 faces) on 16 vCPUs, summing to 4.2 min.", "r²SCAN relaxation in a fixed cell, with its SCF unconverged (60 atoms, 20 k-points, spin-polarised, cell with vacuum): 25 min on 16 vCPUs (AMD EPYC).", "r²SCAN relaxation in a fixed cell (60 atoms, 20 k-points, spin-polarised, cell with vacuum, 7 steps): 98 min on 32 vCPUs (AMD EPYC).", "r²SCAN single point, 7 runs (spin-polarised): from 29 s (12 atoms, 1,296 k-points) to 3.4 min (60 atoms, 48 k-points, cell with vacuum) on 16 vCPUs, summing to 11 min.", "r²SCAN relaxation in a fixed cell, 3 runs (24 atoms, spin-polarised, cell with vacuum): from 62 s (66 k-points, 5 steps) to 2.0 min (66 k-points, 6 steps) on 16 vCPUs (AMD EPYC), summing to 4.5 min.", "Together these used 65 vCPU-hours.", "These runs were for 4 cuts of its faces together."]}}